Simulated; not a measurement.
{"property": "binding of a point defect to a dislocation", "host": "Ge", "host_structure": "diamond-cubic", "dislocation": "perfect screw dislocation", "burgers_vector": "1/2⟨110⟩, 4.02 Å long", "line": "⟨110⟩", "form": "glide set, reconstructed with a double period, which in r²SCAN lies 0.06 eV/Å above the lowest form found", "defect": "Te in place of Ge", "series": ["Substitutes for Ge, and its vacancy, at the perfect screw dislocation (glide set) in Ge, by defect", "Te in place of Ge at the dislocations of Ge, by dislocation", "Substitutional Te at the perfect screw dislocation (glide set) in diamond-cubic elements, by host"], "definition": "The defect's energy in the perfect crystal less that at its best place found at the core, each over the same cell without it, so that a positive value means attraction. The defect is defined by the atoms added and removed, and may take any shape. The main value has the Fermi level 48% of the way up each method's own gap, which is about as near to the middle as the clean cores stay neutral in HSE06, and on each side the charge that HSE06 makes stable there, among those found. The cores' own bands keep their filling.", "cell": "A periodic cell of 576 atoms, 16.1 Å long along the line, has two straight dislocations of opposite sign. Each lies 20 Å from the nearest other, and the cell was strained to cancel its mean stress, except along the line. They were begun undissociated, and the cell is too small for widely split partials. One dislocation takes the defect.", "method": "Plane-wave PAW DFT in our DFT code, at 0 K, with no vibrations or spin–orbit coupling. Every run has a cutoff of 330 eV (the middle of its fade, and below the program's default for many elements), with our DFT code's larger frozen core for Ge, and Gaussian smearing of 0.01 eV. r²SCAN relaxed the structures, at its own lattice. The values in HSE06 and a dielectric-dependent r²SCAN hybrid (5.6% exact exchange, which is 1/ε∞ in r²SCAN) are single points on those. Each supercell's energy follows our DFT code's search for lower electronic states, magnetic ones included. The reference is a perfect supercell of 576 atoms with the same length along the line. Forces are under 0.02 eV/Å, at the k-point (¼, ¼, ¼). Charged cells have Kumagai and Oba's correction, with r²SCAN's static permittivity (a mean of 17.7), and the two cells are aligned by the potential at the atoms farthest from the cores. A charge counts only where our own test finds its carriers bound to the defect, and not spread through the cell or along a core. A carrier that only a hybrid's own relaxation would trap is missed.", "search": "At the core the learned potential PET-MAD made 63 relaxations, from unlike sites and from random leaps. At each charge of the main search another learned potential relaxed 43 starts. DFT relaxed 19 structures: the lowest of those and some sites picked for their strain or bonding, and at other charges its own lowest and some with a bond opened. The perfect crystal was searched likewise, with 6 in DFT.", "known_errors": "This kind of calculation missed its small check against measurements. In Si, r²SCAN binds neutral O 44% and neutral B 90% more strongly than measured, and neutral Au 53% more weakly, though measurements average over sites. A weaker check of sites, mostly against images of nitride alloys, passed with 9 of 10: in eight cases in GaN, AlN and diamond (four from one experiment) r²SCAN puts the solute on the observed side of the core, as its size alone would, and in GaN it picks the dislocation that gathers more Al, but not the one that gathers more Mg. Binding energies in other hosts, and the charge levels, are unchecked. In 15 repeats, a cell with 1.8 times the atoms changed r²SCAN's binding by 0.025 eV (3%) on average, and by up to 0.08 eV (20%) for a charged dopant in GaAs. In 5, a longer line changed it by 0.016 eV (1%) on average. In 29 random cases, two searches from different seeds, one twice as wide and neither with exchanges of atoms, gave main values within 0.05 eV in 25. For a vacancy and an interstitial in SiC they differed by 0.6 and 0.7 eV (19 and 66%). In 6 cases the energy at some charge differed by over 0.1 eV, so the other charges and the levels are less sure. On 67 bindings in 14 semiconductors, r²SCAN in VASP differed by 0.024 eV (2%) on average, and at most by 0.18 eV (43%), for Cu in InP. That leaves out five in which VASP ended in another spin state, and those in which it gave no value. In 58 tests of r²SCAN, PBEsol and RPBE on small cells, these settings gave forces within 0.5% of those at 600 eV with the default cores.", "doubts": ["Some of these results are doubtful; see the notes after them."], "charge": {"at_the_core": 0, "in_the_perfect_crystal": 2}, "binding_energy_eV": {"r²SCAN": 1.09, "HSE06": 1.04, "dielectric-dependent r²SCAN hybrid": 1.08}, "agreement": "All find attraction. They span 0.05 eV, or 5% of their mean size.", "by_charge": {"+2": {"r²SCAN at the core": "4 Ge at 2.62–2.87 Å, 0.0 μB, and metastable, as freeing carriers to a band gains 0.44 eV", "r²SCAN in the perfect crystal": "4 Ge at 2.72 Å, 0.0 μB"}, "+1": {"r²SCAN at the core": "4 Ge at 2.62–3.16 Å, 1.0 μB", "r²SCAN in the perfect crystal": "4 Ge at 2.74 Å, 1.0 μB", "binding_eV": {"r²SCAN": 1.07, "HSE06": 1.11}}, "0": {"r²SCAN at the core": "4 Ge at 2.63–2.95 Å, 0.0 μB", "r²SCAN in the perfect crystal": "4 Ge at 2.63–3.16 Å, 0.0 μB, and metastable, as freeing carriers to a band gains 0.42 eV"}, "−2": {"r²SCAN at the core": "leaves electrons in a band", "r²SCAN in the perfect crystal": "not calculated"}}, "charge_levels": {"about": "Transitions between the charges that count, in eV above the perfect crystal's valence edge, so with no shallow, hydrogen-like ones. HSE06 has only the charges that r²SCAN makes stable in or near its gap, at the core or in the crystal. The core's are given only within the window in which the clean core stays neutral, as judged by the clean array's bands and by opening a bond to trap two carriers.", "r²SCAN": {"crystal's_gap": 0.34, "in_the_perfect_crystal": {"+2/+1": 0.32}, "window": [0.05, 0.15], "at_the_core": "none found", "binding_eV_with_the_Fermi_level_at_the_window's_ends": [0.86, 1.06]}, "HSE06": {"crystal's_gap": 0.77, "in_the_perfect_crystal": {"+2/+1": 0.6}, "window": [0.17, 0.42], "at_the_core": {"+1/0": 0.22}, "binding_eV_with_the_Fermi_level_at_the_window's_ends": [0.68, 1.14]}}, "by_place": {"about": "r²SCAN's binding at each unlike place that it relaxed, with the charge 0 there and in the perfect crystal. It leaves out 1 where the defect didn't hold that charge or the other dislocation changed, which may be lower.", "columns": ["x from the core's middle (Å)", "y", "the clean site's volume (% over the crystal's)", "nearest atoms", "binding (eV)"], "rows": [[3.0, 2.6, 2.8, "4 Ge at 2.63–2.95 Å", 1.85], [1.4, 3.7, 2.8, "4 Ge at 2.63–2.97 Å", 1.83], [-3.1, -0.4, 5.4, "4 Ge at 2.66–2.85 Å", 1.74], [-0.7, 0.6, 5.3, "4 Ge at 2.60–3.04 Å", 1.72], [0.8, -0.4, 5.5, "4 Ge at 2.60–3.05 Å", 1.71], [0.8, -3.0, 5.5, "4 Ge at 2.65–2.85 Å", 1.66], [-4.3, 0.7, -3.3, "4 Ge at 2.65–2.79 Å", 1.25], [1.3, 4.0, 2.8, "4 Ge at 2.59–2.95 Å", 1.14]]}, "structures_in_r²SCAN": {"about": "Of the main states. Atoms are given in Å from the guest, with z along the line, and at the core y normal to {111}. The crystal's nearest neighbours are 2.46 Å apart. A Löwdin charge depends on its basis, and suits only a comparison of the two places.", "clean_core": {"period_ang": 8.03, "in_8.03_ang_of_line": {"rings_of_3_4_5_or_7_atoms": {"5": 4, "7": 8}, "atoms_without_their_four_usual_neighbours": {}}, "shortest_and_longest_bonds_ang": {"Ge–Ge": [2.4, 2.64]}, "least_and_greatest_bond_angle_deg": [92, 126]}, "at_the_core": {"ang_from_the_core's_middle": 4.0, "clean_site's_Voronoi_volume_percent_over_the_crystal's": 2.8, "clean_site's_neighbours": {"Ge": 4}, "electron's_potential_energy_at_the_clean_site_over_the_far_atoms'_eV": -0.01, "nearest_atoms": "4 Ge at 2.63–2.95 Å", "ang_off_its_site": 0.23, "host_atoms_that_moved_over_0.3_bonds": 0, "Lowdin_charge_e": 0.35, "moment_added_to_the_cell_muB": 0.0, "atoms": ["Te 0.00 0.00 0.00", "Ge -1.41 1.01 -1.98", "Ge 2.43 1.09 -0.35", "Ge 0.08 -2.55 -1.01", "Ge -1.57 1.24 2.16", "Ge 1.11 -3.15 1.17", "Ge 3.39 0.20 1.69", "Ge -3.70 0.28 -1.19", "Ge -0.20 0.23 3.89", "Ge 0.06 -2.20 3.28", "Ge -0.08 0.12 -4.10", "Ge -1.35 3.50 -1.75", "Ge 2.16 3.53 -0.09", "Ge 3.48 0.19 -2.43", "Ge -2.17 -3.24 -1.79", "Ge 3.42 -2.25 1.29", "Ge -3.78 -2.06 -0.32"]}, "in_the_perfect_crystal": {"nearest_atoms": "4 Ge at 2.72 Å", "ang_off_its_site": 0.0, "host_atoms_that_moved_over_0.3_bonds": 0, "Lowdin_charge_e": 0.38, "moment_added_to_the_cell_muB": 0.0, "charge_correction_eV": 0.17, "atoms": ["Te 0.00 0.00 0.00", "Ge 1.28 -0.91 2.22", "Ge 1.28 -0.91 -2.22", "Ge 0.00 2.72 0.00", "Ge -2.56 -0.91 0.00", "Ge -0.03 0.02 -4.07", "Ge -0.03 0.02 4.07", "Ge 1.16 -3.35 2.01", "Ge 1.16 -3.35 -2.01", "Ge 3.55 0.02 -2.01", "Ge 3.55 0.02 2.01", "Ge -3.52 0.02 -2.06", "Ge -1.19 3.31 -2.06", "Ge -3.52 0.02 2.06", "Ge -1.19 3.31 2.06", "Ge -2.33 -3.35 0.00", "Ge 2.38 3.31 0.00"]}}, "notes_on_the_results": {"doubts": ["With the guest replaced by Ge again, the dislocation relaxed up to 0.40 eV below the clean cell in r²SCAN. In every method such a fall is taken off the binding of each state whose core has changed in that way, which the main one's hasn't. A state that is only about halfway there is unsure by the whole fall, and a level includes any difference between its two charges' falls.", "In r²SCAN the clean cell would itself take up charge at that Fermi level, so the neutral line isn't the true reference there.", "Our DFT code warned of gap_may_close in HSE06 and the dielectric-dependent r²SCAN hybrid."]}, "run_times": ["r²SCAN relaxation of the host alone in the dipole's cell, with a search for lower electronic states, in our DFT code (576 atoms): 391 s on 32 vCPUs (AMD EPYC).", "a search of a defect's sites and shapes, with the learned potential PET-MAD, 2 runs (576 atoms): 187 to 236 s each on 16 vCPUs (AMD EPYC).", "r²SCAN relaxation of the defect in the dipole's cell, with a search for lower electronic states, in our DFT code, 19 runs (576 atoms): 32 to 141 s each on one H100.", "relaxations with a learned potential, and not DFT, 8 runs (576 atoms): 2 to 10 s each on one shared H100.", "r²SCAN relaxation of the host after the guest has left, in the dipole's cell, with a search for lower electronic states, in our DFT code (576 atoms): 28 s on one H100.", "HSE06 single point of the defect in the dipole's cell, with a search for lower electronic states, in our DFT code, 3 runs (576 atoms): 56 to 62 s each on one H100.", "HSE06 single point of the host alone in the dipole's cell, with a search for lower electronic states, in our DFT code (576 atoms): 47 s on one H200.", "r²SCAN relaxation of carriers that the clean core traps, in the dipole's cell, with a search for lower electronic states, in our DFT code, 2 runs (576 atoms): 489 to 642 s each on 32 vCPUs (AMD EPYC).", "dielectric-dependent r²SCAN hybrid single point of the defect in the dipole's cell, with a search for lower electronic states, in our DFT code (576 atoms): 73 s on one H100.", "dielectric-dependent r²SCAN hybrid single point of the host alone in the dipole's cell, with a search for lower electronic states, in our DFT code (576 atoms): 63 s on one H100.", "r²SCAN relaxation of the host alone in the perfect supercell, with a search for lower electronic states, in our DFT code (576 atoms): 359 s on 32 vCPUs (AMD EPYC).", "r²SCAN relaxation of the defect in the perfect supercell, with a search for lower electronic states, in our DFT code, 6 runs (576 atoms): 31 to 73 s each on one H100.", "HSE06 single point of the defect in the perfect supercell, with a search for lower electronic states, in our DFT code, 2 runs (576 atoms): 55 to 61 s each on one H100.", "HSE06 single point of the host alone in the perfect supercell, with a search for lower electronic states, in our DFT code (576 atoms): 46 s on one H200.", "dielectric-dependent r²SCAN hybrid single point of the defect in the perfect supercell, with a search for lower electronic states, in our DFT code (576 atoms): 70 s on one H100.", "dielectric-dependent r²SCAN hybrid single point of the host alone in the perfect supercell, with a search for lower electronic states, in our DFT code (576 atoms): 62 s on one H200.", "HSE06 single point of the host after the guest has left, in the dipole's cell, with a search for lower electronic states, in our DFT code (576 atoms): 48 s on one H100."]}